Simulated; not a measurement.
{"formula": "NiSe2", "space_group": "Pa-3", "property": "sound speeds, the Debye temperature, and rough estimates of the thermal conductivity", "method": {"name": "Christoffel's equation for sound, starting from the crystal as relaxed in PBE", "program": "dft", "run_in": "PBE", "by_quantity": ["Debye temperature, longitudinal speed of sound, transverse speed of sound: PBE, from the elastic constants"], "in_general": "The elastic constants, from strained cells in the ground state's own method, give the speeds and the Debye temperature. Cahill's model gives the conductivity of a glass, and Slack's formula a rough one for the crystal, with no scattering calculated and the anharmonicity guessed from Poisson's ratio. In our test on 51 measured crystals, with r²SCAN's elastic constants, Slack's was typically off by a factor of 2.6, either way. The ground state's own program gives the stresses. Our own scripts fit the elastic constants to them, and apply the published formulas."}, "values": {"longitudinal_sound_speed_of_a_polycrystal_in_km/s": 4.49, "shear_sound_speed_of_a_polycrystal_in_km/s": 2.38, "Debye_mean_of_the_sound_speeds_in_km/s": 2.66, "highest_sound_speed_in_any_direction_in_km/s": 4.5, "lowest_sound_speed_in_any_direction_in_km/s": 2.36, "acoustic_impedance_of_a_polycrystal_in_MRayl": 30.9, "Debye_temperature_from_the_elastic_constants_in_K": 306, "least_lattice_thermal_conductivity_at_300_K_by_Cahill's_model_in_W/(m_K)": 0.71, "lattice_thermal_conductivity_at_300_K_by_Slack's_formula_in_W/(m_K)": null}, "structure": {"cell": {"a": 5.937}, "sites": [["Ni", "4a", 0, 0, 0], ["Se", "8c", 0.3759, 0.3759, 0.3759]], "relaxed_in": "PBE", "starting_structure": "a measured one from the Crystallography Open Database"}, "notes_on_the_results": {"notes": ["Sound, from the elastic constants by the DFT code's PBE: in a polycrystal 4.49 km/s lengthwise and 2.38 in shear, from a bulk modulus of 86.8 GPa, a shear modulus of 39.0 GPa and a density of 6.88 g/cm³. Its acoustic impedance is 30.9 MRayl.", "The three waves' speeds in km/s are 4.48, 2.40 and 2.40 along a. Over all directions they range from 2.36 to 4.50.", "Debye temperature: 306 K, from a mean speed of 2.66 km/s, which is over the single crystal's directions and weights the slowest waves most.", "Cahill's model gives 0.71 W/(m K) at 300 K for the conductivity that its lattice would have as a glass, which is roughly the least that it could have.", "In PBE it is a metal, whose electrons carry and scatter heat, so Slack's estimate is left out."]}, "run_times": {"this_calculation": ["PBE relaxation in a fixed cell for the elastic constants, 2 runs (12 atoms, 12×12×12 k-mesh, 4 steps): 4.3 to 4.5 min each on 16 vCPUs (Intel Xeon)."]}}